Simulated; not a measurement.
{"formula": "CuSbS", "space_group": "Pmn2_1", "property": "electric field gradients and quadrupole couplings", "method": {"name": "r²SCAN", "program": "dft", "known_error": "In our tests on 74 crystals, 83 quadrupole couplings of various elements lay typically 10% from the measured ones, and within 25% four times in five, though small ones can be far off."}, "notes": ["The gradients are for atoms at rest. Vzz is the tensor's principal value of largest size. A coupling is the size of eQVzz/h, for the isotope's tabulated quadrupole moment Q (Stone, IAEA, INDC(NDS)-0833, 2021).", "Spin–orbit coupling is left out, which can move the gradients at and beside Sb. In our tests it moved some heavy elements' by next to nothing, and Bi's in Bi₂Se₃ by over half."], "caution": "Some of these results are doubtful; see the notes after them.", "values": {"sites": {"Cu": {"Vzz_1e21_V_per_m2": 1.24, "asymmetry": 0.2, "Vzz_axis": "at 80° to its shortest bond (to S)", "isotope": "63Cu", "quadrupole_coupling_size_MHz": 6.58, "highest_NQR_line_MHz": 3.31}, "Sb": {"Vzz_1e21_V_per_m2": 19.3, "asymmetry": 0.4, "isotope": "121Sb", "quadrupole_coupling_size_MHz": 254, "highest_NQR_line_MHz": 74.0}, "S": {"Vzz_1e21_V_per_m2": 8.01, "asymmetry": 0.37, "isotope": "33S", "quadrupole_coupling_size_MHz": 13.4, "highest_NQR_line_MHz": 6.88}}}, "structure": {"cell": {"a": 3.663, "b": 5.183, "c": 6.215}, "sites": [["Cu", "2a", 0, 0.1975, 0], ["Sb", "2a", 0, 0.447, 0.3796], ["S", "2a", 0, 0.0665, 0.621]], "relaxed_in": "r²SCAN", "starting_structure": "a calculated one from the Alexandria database"}, "ground_state": {"method": "r²SCAN", "program": "dft", "energy_above_hull_meV_per_atom": 105, "magnetic_order": "none"}, "notes_on_the_results": {"notes": ["By Löwdin's projections, Cu's d orbitals hold 9.67 electrons, and dxy + dx²−y² − (dxz + dyz)/2 − dz² is +0.01, with z along the axis of Vzz. These counts move charge from anions to cations, so they compare only between sites with like neighbours, and to about 0.03 electron. A positive imbalance makes Vzz more positive, but uneven p orbitals, which aren't counted, often outweigh it.", "At Sb and S, a coarser mesh of k-points may change the gradient by up to a quarter, or by 0.04 × 10²¹ V/m² where it is small.", "The remaining notes are on the crystal's structure and ground state.", "Another structure of this formula, one built by analogy in space group Pnma, lies 66 meV per atom below the crystal."]}, "run_times": {"this_property": ["r²SCAN single point with electric field gradients (6 atoms, 3,168 k-points): 29 s on 16 vCPUs (AMD EPYC).", "r²SCAN single point with electric field gradients (6 atoms, 1,440 k-points): 48 s on 4 vCPUs (AMD EPYC).", "r²SCAN single point (6 atoms, 756 k-points): 50 s on 4 vCPUs (AMD EPYC).", "Together these used 14 vCPU-minutes."]}}